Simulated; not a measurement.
{"formula": "AlSiTe3", "space_group": "P-31m", "property": "infrared spectrum", "method": {"name": "r²SCAN+rVV10, from the harmonic vibrations at Γ and the Born charges, with the response to a field in r²SCAN", "program": "dft", "known_error": "In our tests of r²SCAN on 200 measured infrared and Raman lines of 41 crystals, half of the frequencies were within 1.6% and nine in ten within 7%, soft ones worst, but no intensity was compared with a measurement."}, "notes": ["By symmetry, the optical modes are 3A1g + 5Eg, seen in Raman spectra alone; 3A2u + 4Eu, seen in infrared spectra alone; and A1u + 2A2g, seen in neither.", "Only a few kinds of bond are examined in naming a mode's motion, so it may also stretch others.", "The lines are at their harmonic, transverse frequencies. Stability away from Γ wasn't calculated. Intensities are areas, averaged over directions and for a mole of the formula as it's written. A relative one has the largest as 100, and is null where symmetry forbids the line. Brackets give the direction of the field that is absorbed. Only the main shares of the kinetic energy are given.", "The values leave out spin–orbit coupling.", "The remaining notes are on the crystal's structure and ground state.", "The gap in r²SCAN+rVV10 is typically 20 to 30% too narrow, by our tests.", "With spin–orbit coupling a gap in r²SCAN+rVV10 is usually too narrow, so it needn't be nearer the real one than the gap without."], "values": {"infrared_active_lines": 7, "strongest_line_cm-1": 203, "its_intensity_km_per_mol": 1147, "total_intensity_km_per_mol": 1604, "highest_polar_longitudinal_frequency_cm-1": 375, "lines": [{"frequency_cm-1": 69, "symmetry": "A2g", "relative_intensity": null, "raman_active": false, "kinetic_energy": "Te 90%", "motion": "turns Si₂Te₆ groups"}, {"frequency_cm-1": 69, "symmetry": "Eg", "relative_intensity": null, "raman_active": true, "kinetic_energy": "Te 95%", "motion": "turns Si₂Te₆ groups"}, {"frequency_cm-1": 85, "symmetry": "Eu (⊥ c)", "relative_intensity": 0, "raman_active": false, "kinetic_energy": "Te 98%", "motion": "bends Si₂Te₆ groups"}, {"frequency_cm-1": 89, "symmetry": "A2u (∥ c)", "relative_intensity": 0, "raman_active": false, "kinetic_energy": "Te 65%, Si 30%", "motion": "bends Si₂Te₆ groups"}, {"frequency_cm-1": 97, "symmetry": "Eg", "relative_intensity": null, "raman_active": true, "kinetic_energy": "Te 96%", "motion": "bends Si₂Te₆ groups"}, {"frequency_cm-1": 107, "symmetry": "A1u", "relative_intensity": null, "raman_active": false, "kinetic_energy": "Te 100%", "motion": "bends Si₂Te₆ groups"}, {"frequency_cm-1": 109, "symmetry": "Eu (⊥ c)", "relative_intensity": 0, "raman_active": false, "kinetic_energy": "Te 93%", "motion": "bends Si₂Te₆ groups"}, {"frequency_cm-1": 117, "symmetry": "A1g", "relative_intensity": null, "raman_active": true, "kinetic_energy": "Te 100%", "motion": "bends Si₂Te₆ groups"}, {"frequency_cm-1": 119, "symmetry": "Eg", "relative_intensity": null, "raman_active": true, "kinetic_energy": "Te 95%", "motion": "bends Si₂Te₆ groups"}, {"frequency_cm-1": 153, "symmetry": "A1g", "relative_intensity": null, "raman_active": true, "kinetic_energy": "Te 99%", "motion": "stretches Si–Te symmetrically"}, {"frequency_cm-1": 202, "symmetry": "A2g", "relative_intensity": null, "raman_active": false, "kinetic_energy": "Al 90%", "motion": "stretches Al–Te"}, {"frequency_cm-1": 203, "symmetry": "Eu (⊥ c)", "relative_intensity": 100, "raman_active": false, "kinetic_energy": "Al 91%", "motion": "stretches Al–Te"}, {"frequency_cm-1": 206, "symmetry": "A2u (∥ c)", "relative_intensity": 0, "raman_active": false, "kinetic_energy": "Si 49%, Te 36%, Al 15%", "motion": "stretches Si–Te symmetrically"}, {"frequency_cm-1": 221, "symmetry": "Eg", "relative_intensity": null, "raman_active": true, "kinetic_energy": "Al 93%", "motion": "stretches Al–Te"}, {"frequency_cm-1": 309, "symmetry": "A2u (∥ c)", "relative_intensity": 9, "raman_active": false, "kinetic_energy": "Al 74%", "motion": "stretches Al–Te"}, {"frequency_cm-1": 366, "symmetry": "Eu (⊥ c)", "relative_intensity": 29, "raman_active": false, "kinetic_energy": "Si 88%", "motion": "stretches Si–Te antisymmetrically"}, {"frequency_cm-1": 368, "symmetry": "Eg", "relative_intensity": null, "raman_active": true, "kinetic_energy": "Si 88%", "motion": "stretches Si–Te antisymmetrically"}, {"frequency_cm-1": 508, "symmetry": "A1g", "relative_intensity": null, "raman_active": true, "kinetic_energy": "Si 99%", "motion": "stretches Si–Si"}]}, "structure": {"cell": {"a": 6.863, "c": 7.15}, "sites": [["Al", "2c", "1/3", "2/3", 0], ["Si", "2e", 0, 0, 0.1595], ["Te", "6k", 0.3541, 0, 0.2475]], "relaxed_in": "r²SCAN+rVV10", "starting_structure": "a calculated one from the Materials Project"}, "ground_state": {"method": "r²SCAN+rVV10", "program": "dft", "energy_above_hull_meV_per_atom": 0, "magnetic_order": "none"}, "notes_on_the_results": {"notes": ["The Born charges, as means over directions and each element's atoms, are 3.04 for Al, 1.51 for Si and −1.52 for Te. A line's dipole needn't follow from the mean Born charges, since their principal values run from 1.66 to 3.72 for Al, from 0.30 to 2.12 for Si and from −2.15 to −0.61 for Te."]}, "run_times": {"this_property": ["r²SCAN+rVV10 finite-difference Γ-point phonons with their ground state (10 atoms, 4×4×4 k-mesh): 1.8 min on 4 vCPUs (Intel Xeon 6975P-C).", "r²SCAN DFPT permittivity and Born charges with their ground state (10 atoms, 4×4×4 k-mesh, 6×6×6 k-mesh for the density and further k-points of its own for the field's response): 54 s on 16 vCPUs (AMD EPYC).", "Together these used 22 vCPU-minutes."]}}